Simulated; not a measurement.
{"series": "Defects on a site of Si in C11b MoSi2", "what_changes": "the guest", "about": "These values are gathered from the members' own records, and the series may have further members that aren't given here. A pair of members is compared in the methods that have both. The methods disagree on it if two put it in opposite orders, each by more than any stated margin, and it's otherwise too close to tell if one is within that margin. Signs are counted likewise. A percentage is null where the mean size is within the margin. Agreement between methods doesn't show that they're right.", "quantities": [{"quantity": "the relaxation volume, in Å³", "methods_and_checks": ["Plane-wave PAW DFT, from supercells' stresses, with each method on its own lattice. On about 4×4×4 k-points the main method (PBEsol, or RPBE in Fe, Co and Ni) missed 63 measured volumes of solutes and vacancies in elemental metals by just over 25% of their mean size on average, with every clear sign right, which narrowly fails a mark that was set beforehand. It was worst in iron and for both vacancies that were checked, whose contractions came out about twice the measured ones. No compound was checked. The series' departures from straight lines depend on the k-mesh, and are unsure."], "members": [{"member": "Al on a site of Si", "PBEsol": 1.9, "r²SCAN": 1.9, "RPBE": 2.1}, {"member": "As on a site of Si", "PBEsol": 2.6, "r²SCAN": 3.0, "RPBE": 3.1}, {"member": "B on a site of Si", "PBEsol": -5.7, "r²SCAN": -5.7, "RPBE": -6.0}, {"member": "Ga on a site of Si", "PBEsol": 2.1, "r²SCAN": 2.2, "RPBE": 2.6}, {"member": "Ge on a site of Si", "PBEsol": 2.3, "r²SCAN": 2.5, "RPBE": 2.7}, {"member": "In on a site of Si", "PBEsol": 8.6, "r²SCAN": 8.9, "RPBE": 9.6}, {"member": "Mo on a site of Si", "PBEsol": 6.4, "r²SCAN": 7.1, "RPBE": 7.1}, {"member": "N on a site of Si", "PBEsol": -2.7, "r²SCAN": -2.0, "RPBE": -2.1}, {"member": "P on a site of Si", "PBEsol": -0.8, "r²SCAN": -0.4, "RPBE": -0.6}, {"member": "S on a site of Si", "PBEsol": 0.5, "r²SCAN": 1.0, "RPBE": 1.1}, {"member": "Sb on a site of Si", "PBEsol": 9.2, "r²SCAN": 9.7, "RPBE": 10.0}, {"member": "Sn on a site of Si", "PBEsol": 9.0, "r²SCAN": 9.4, "RPBE": 9.9}, {"member": "a vacancy of Si", "PBEsol": -3.3, "r²SCAN": -3.2, "RPBE": -3.2}], "agreement": {"margin": 0.7, "all methods": {"on_each_member's_sign": {"agree": 11, "disagree": 0, "too_close_to_tell": 2}, "on_each_pair's_order": {"agree": 68, "disagree": 0, "too_close_to_tell": 10}}, "r²SCAN against PBEsol": {"on_each_member's_sign": {"agree": 11, "disagree": 0, "too_close_to_tell": 2}, "on_each_pair's_order": {"agree": 68, "disagree": 0, "too_close_to_tell": 10}, "mean_difference": 0.331, "mean_absolute_difference_as_percent_of_the_mean_size": 7.8, "mean_absolute_difference_in_changes_between_members_as_percent_of_their_mean_size": 4.9}, "RPBE against PBEsol": {"on_each_member's_sign": {"agree": 11, "disagree": 0, "too_close_to_tell": 2}, "on_each_pair's_order": {"agree": 68, "disagree": 0, "too_close_to_tell": 10}, "mean_difference": 0.477, "mean_absolute_difference_as_percent_of_the_mean_size": 12.3, "mean_absolute_difference_in_changes_between_members_as_percent_of_their_mean_size": 7.3}}}]}